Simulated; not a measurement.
{"formula": "Sr3In2N4", "space_group": "C2/c", "property": "spin–orbit splittings at the band edges", "method": {"name": "r²SCAN with spin–orbit coupling", "program": "dft", "known_error": "In our tests on 11 semiconductors with no atom heavier than tellurium, r²SCAN's split-off energies were typically 5% under the measured ones (in Carrier and Wei, arXiv:cond-mat/0403409), while its gaps are usually too narrow, and its spin splittings have had only one test against measurement (Sakano et al., arXiv:1205.3005)."}, "notes": ["The bands, and so the gap, were made self-consistent with spin–orbit coupling, with no atom moved.", "The crystal has an inversion, which with time reversal keeps every level twofold, so no band's spins are split.", "The remaining notes are on the crystal's structure and ground state.", "The gap in r²SCAN is typically 20 to 30% too narrow, by our tests."], "caution": "The crystal's structure or ground state is in some doubt; see the notes after the results.", "structure": {"cell": {"a": 11.507, "b": 9.126, "c": 6.096, "beta": 90.76}, "sites": [["Sr", "4e", 0, 0.1042, 0.25], ["Sr", "8f", 0.1141, 0.3634, 0.5511], ["In", "8f", 0.2037, 0.1189, 0.8994], ["N", "8f", 0.1134, 0.3277, 0.0128], ["N", "8f", 0.1555, 0.0862, 0.5574]], "relaxed_in": "r²SCAN", "starting_structure": "a calculated one from the Alexandria database"}, "values": {"r²SCAN_gap_without_the_coupling_eV": 1.23, "r²SCAN_gap_with_the_coupling_eV": 1.23, "valence_top_at": "Γ", "conduction_bottom_at": "Γ", "valence_spin_splitting_meV": 0, "valence_spin_splitting_coefficient_α_eV_Å": 0, "conduction_spin_splitting_meV": 0, "conduction_spin_splitting_coefficient_α_eV_Å": 0}, "ground_state": {"method": "r²SCAN", "program": "dft", "energy_above_hull_meV_per_atom": 110, "magnetic_order": "none"}, "notes_on_the_results": {"notes": ["Without the coupling, the valence edge at Γ has three levels within 214 meV. With it, the second pair of levels there lies 201 meV lower than the first, and the third 223 meV lower. The closest fit to one threefold level has a split-off energy of 30 meV. That doesn't count as a value, since unrelated levels can fit so small an energy by chance.", "Without the coupling, the conduction edge isn't a threefold level that lies clear of the other bands, so it gets no split-off energy.", "The remaining notes are on the crystal's structure and ground state.", "Learned potentials relaxed some other structures of this formula and put them higher, and DFT didn't calculate them, so one may still be lower."]}, "run_times": {"this_property": ["r²SCAN+SOC single point with band energies (18 atoms, 30 k-points, with a search for the band edges over many further k-points): 12 s on 16 vCPUs (AMD EPYC)."]}}